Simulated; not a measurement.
{"formula": "HgGaF6", "space_group": "P-1", "property": "band gap", "method": {"name": "HSE06, without phonons or spin–orbit coupling, but for the values that name the coupling", "program": "dft", "known_error": "We have no test on such magnets, and in our tests on 44 magnetic insulators of 3d metals HSE06 missed the measured gap by 0.7 eV on average."}, "notes": ["The least direct gap is taken within one spin.", "HSE06's band edges were sought on its k-mesh, at points where the ground state's bands lie at or near their edges, and where its own levels pointed to a narrower gap. So a place that symmetry doesn't fix is usually taken from those bands, and is only rough.", "That is with the moments along c, and is only an estimate, since a magnet's band edges may be other states in the two methods.", "Coordinates of k are in the reciprocal axes of the conventional cell.", "The remaining notes are on the crystal's structure and ground state.", "r²SCAN can choose the wrong magnetic order, or give one to a crystal that really has none."], "caution": "The crystal's structure or ground state is in some doubt; see the notes after the results.", "values": {"band_gap_eV": 1.74, "gap_type": "indirect", "valence_top_at": "Γ", "conduction_bottom_at": "zone-boundary point k = (0, 0.5, 0.5)", "least_direct_gap_eV": 1.86, "least_direct_gap_at": "near k = (0.09, 0.37, 0.54)", "band_gap_with_spin_orbit_eV": 1.73, "sizes_of_the_largest_moments_within_atomic_spheres_μB": {"Hg": 0.37, "F": 0.16}}, "structure": {"cell": {"a": 5.027, "b": 5.084, "c": 5.453, "alpha": 64.2, "beta": 89.09, "gamma": 60.81}, "sites": [["Hg", "1a", 0, 0, 0], ["Ga", "1f", 0.5, 0, 0.5], ["F", "2i", 0.1165, 0.1522, 0.2588], ["F", "2i", 0.254, 0.1692, 0.7337], ["F", "2i", 0.4409, 0.4226, 0.2829]], "relaxed_in": "r²SCAN", "starting_structure": "a calculated one from the Alexandria database"}, "ground_state": {"method": "r²SCAN", "program": "dft", "energy_above_hull_meV_per_atom": 68, "band_gap_eV": 0.62, "band_gap_with_spin_orbit_eV": 0.61, "magnetic_order": "ferromagnetic", "kind_of_order_is_decided_in_this_method": false}, "notes_on_the_results": {"notes": ["Both edges belong to the minority spin.", "The gap with spin–orbit coupling is HSE06's, less the 0.01 eV that the coupling takes from the gap in r²SCAN on this structure.", "The remaining notes are on the crystal's structure and ground state.", "The magnetic order is undecided, since the lowest states are too close to rank with confidence.", "The gap depends on the order: in r²SCAN and on the same k-points, another state, with opposed spins and no net moment, has a gap that is 0.20 eV wider."]}, "run_times": {"this_property": ["HSE06 single point with band energies (8 atoms, 4×4×4 k-mesh, bands at 3 k-points, spin-polarised): 16 s on 16 vCPUs (Intel Xeon)."]}}